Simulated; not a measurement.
{"formula": "La2ZrN2Se2", "space_group": "I4/mmm", "property": "lattice thermal conductivity", "of": {"temperature_K": 300}, "method": {"name": "harmonic phonons by finite displacements in r²SCAN", "program": "Our DFT code for the forces and phonopy 4.13 for the interpolation, with our own scripts for the force constants and sums", "known_error": "In our tests of r²SCAN, 11 of 136 crystals with a measured structure had an imaginary mode, and in 7 crystals whose lowest mode was at 20i to 73i cm⁻¹, VASP's lay within 9 cm⁻¹ of it."}, "notes": ["Wavevectors q are in the reciprocal axes of the conventional cell."], "structure": {"cell": {"a": 4.3, "c": 15.419}, "sites": [["La", "4e", 0, 0, 0.3863], ["Zr", "2a", 0, 0, 0], ["N", "4c", 0, 0.5, 0], ["Se", "4e", 0, 0, 0.1784]], "relaxed_in": "r²SCAN", "starting_structure": "a calculated one from the Alexandria database"}, "values": {"conductivity_W_per_m_K": null}, "ground_state": {"method": "r²SCAN", "program": "our DFT code", "energy_above_hull_meV_per_atom": 39, "magnetic_order": "none"}, "notes_on_the_results": {"notes": ["No conductivity was calculated, since the Boltzmann equation needs every phonon to be real.", "There are imaginary modes at 4 of the 4 wavevectors that were calculated. The lowest calculated mode is 182i cm⁻¹ at q = (1/2, 1/2, 0). It has 100% of its kinetic energy on N, and moves the atoms mostly perpendicular to c. N moves furthest. So the crystal would distort at 0 K, unless zero-point motion prevents it. Heat can make such a structure stable, which harmonic phonons can't show.", "The remaining notes are on the crystal's structure and ground state.", "At its size, the gap in r²SCAN is typically 20 to 40% too narrow, by our tests, and can be under half the real one."]}, "run_times": {"this_property": ["Our DFT code, r²SCAN single point (7 atoms, 512 k-points): 17 s on 4 vCPUs (Intel Xeon).", "Our DFT code, r²SCAN single point, 24 runs: from 24 s (7 atoms, 512 k-points) to 68 s (14 atoms, 256 k-points) on 16 vCPUs (Intel Xeon), summing to 17 min.", "Our DFT code, r²SCAN DFPT permittivity and Born charges with their ground state (7 atoms, 147 k-points, 10×10×10 k-mesh for the density and further k-points of its own for the field's response): 2.2 min on 4 vCPUs (Intel Xeon).", "phonopy, phonon spectrum and thermal properties from given force constants (7 atoms): 1 s on 4 vCPUs (AMD EPYC).", "phonopy, phonon density of states from given force constants (7 atoms): 1 s on 4 vCPUs (AMD EPYC).", "Together these used 4.6 vCPU-hours."]}}